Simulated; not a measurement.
{"formula": "ZnS", "space_group": "P6_3mc", "property": "infrared spectrum", "method": {"name": "r²SCAN, from the harmonic vibrations at Γ and the Born charges", "program": "dft", "known_error": "In our tests of r²SCAN on 200 measured infrared and Raman lines of 41 crystals, half of the frequencies were within 1.6% and nine in ten within 7%, soft ones worst, but no intensity was compared with a measurement."}, "notes": ["By symmetry, the optical modes are 14E2, seen in Raman spectra alone; 13A1 + 13E1, seen in both Raman and infrared spectra; and 14B1, seen in neither.", "Only a few kinds of bond are examined in naming a mode's motion, so it may also stretch others.", "The lines are at their harmonic, transverse frequencies. Stability away from Γ wasn't calculated. Intensities are areas, averaged over directions and for a mole of the formula as it's written. A relative one has the largest as 100, and is null where symmetry forbids the line. Brackets give the direction of the field that is absorbed. Only the main shares of the kinetic energy are given.", "The remaining notes are on the crystal's structure and ground state.", "The gap in r²SCAN is typically 20 to 30% too narrow, by our tests."], "values": {"infrared_active_lines": 26, "strongest_line_cm-1": 273, "its_intensity_km_per_mol": 352, "total_intensity_km_per_mol": 536, "highest_polar_longitudinal_frequency_cm-1": 343, "lines": [{"frequency_cm-1": 20, "symmetry": "E2", "relative_intensity": null, "raman_active": true, "kinetic_energy": "Zn 68%, S 32%"}, {"frequency_cm-1": 21, "symmetry": "E2", "relative_intensity": null, "raman_active": true, "kinetic_energy": "Zn 68%, S 32%"}, {"frequency_cm-1": 38, "symmetry": "E1 (⊥ c)", "relative_intensity": 0, "raman_active": true, "kinetic_energy": "Zn 69%, S 31%"}, {"frequency_cm-1": 38, "symmetry": "E1 (⊥ c)", "relative_intensity": 0, "raman_active": true, "kinetic_energy": "Zn 69%, S 31%"}, {"frequency_cm-1": 45, "symmetry": "B1", "relative_intensity": null, "raman_active": false, "kinetic_energy": "Zn 68%, S 32%"}, {"frequency_cm-1": 45, "symmetry": "B1", "relative_intensity": null, "raman_active": false, "kinetic_energy": "Zn 68%, S 32%"}, {"frequency_cm-1": 52, "symmetry": "E2", "relative_intensity": null, "raman_active": true, "kinetic_energy": "Zn 71%, S 29%"}, {"frequency_cm-1": 52, "symmetry": "E2", "relative_intensity": null, "raman_active": true, "kinetic_energy": "Zn 71%, S 29%"}, {"frequency_cm-1": 62, "symmetry": "E1 (⊥ c)", "relative_intensity": 0, "raman_active": true, "kinetic_energy": "Zn 73%, S 27%"}, {"frequency_cm-1": 62, "symmetry": "E1 (⊥ c)", "relative_intensity": 0, "raman_active": true, "kinetic_energy": "Zn 73%, S 27%"}, {"frequency_cm-1": 68, "symmetry": "E2", "relative_intensity": null, "raman_active": true, "kinetic_energy": "Zn 75%, S 25%"}, {"frequency_cm-1": 68, "symmetry": "E2", "relative_intensity": null, "raman_active": true, "kinetic_energy": "Zn 75%, S 25%"}, {"frequency_cm-1": 71, "symmetry": "E1 (⊥ c)", "relative_intensity": 0, "raman_active": true, "kinetic_energy": "Zn 75%, S 25%"}, {"frequency_cm-1": 71, "symmetry": "E1 (⊥ c)", "relative_intensity": 0, "raman_active": true, "kinetic_energy": "Zn 75%, S 25%"}, {"frequency_cm-1": 72, "symmetry": "E2", "relative_intensity": null, "raman_active": true, "kinetic_energy": "Zn 76%, S 24%"}, {"frequency_cm-1": 88, "symmetry": "A1 (∥ c)", "relative_intensity": 0, "raman_active": true, "kinetic_energy": "Zn 71%, S 29%"}, {"frequency_cm-1": 88, "symmetry": "A1 (∥ c)", "relative_intensity": 0, "raman_active": true, "kinetic_energy": "Zn 71%, S 29%"}, {"frequency_cm-1": 125, "symmetry": "B1", "relative_intensity": null, "raman_active": false, "kinetic_energy": "Zn 76%, S 24%"}, {"frequency_cm-1": 126, "symmetry": "B1", "relative_intensity": null, "raman_active": false, "kinetic_energy": "Zn 76%, S 24%"}, {"frequency_cm-1": 156, "symmetry": "A1 (∥ c)", "relative_intensity": 0, "raman_active": true, "kinetic_energy": "Zn 83%, S 17%"}, {"frequency_cm-1": 157, "symmetry": "A1 (∥ c)", "relative_intensity": 0, "raman_active": true, "kinetic_energy": "Zn 83%, S 17%"}, {"frequency_cm-1": 178, "symmetry": "B1", "relative_intensity": null, "raman_active": false, "kinetic_energy": "Zn 90%"}, {"frequency_cm-1": 179, "symmetry": "B1", "relative_intensity": null, "raman_active": false, "kinetic_energy": "Zn 90%"}, {"frequency_cm-1": 192, "symmetry": "A1 (∥ c)", "relative_intensity": 0, "raman_active": true, "kinetic_energy": "Zn 95%"}, {"frequency_cm-1": 192, "symmetry": "A1 (∥ c)", "relative_intensity": 0, "raman_active": true, "kinetic_energy": "Zn 95%"}, {"frequency_cm-1": 196, "symmetry": "B1", "relative_intensity": null, "raman_active": false, "kinetic_energy": "Zn 97%"}, {"frequency_cm-1": 273, "symmetry": "A1 (∥ c)", "relative_intensity": 51, "raman_active": true, "kinetic_energy": "S 67%, Zn 33%", "motion": "stretches Zn–S"}, {"frequency_cm-1": 273, "symmetry": "E1 (⊥ c)", "relative_intensity": 100, "raman_active": true, "kinetic_energy": "S 67%, Zn 33%", "motion": "stretches Zn–S"}, {"frequency_cm-1": 274, "symmetry": "E2", "relative_intensity": null, "raman_active": true, "kinetic_energy": "S 68%, Zn 32%", "motion": "stretches Zn–S"}, {"frequency_cm-1": 274, "symmetry": "E2", "relative_intensity": null, "raman_active": true, "kinetic_energy": "S 68%, Zn 32%", "motion": "stretches Zn–S"}, {"frequency_cm-1": 275, "symmetry": "E1 (⊥ c)", "relative_intensity": 0, "raman_active": true, "kinetic_energy": "S 69%, Zn 31%", "motion": "stretches Zn–S"}, {"frequency_cm-1": 276, "symmetry": "E1 (⊥ c)", "relative_intensity": 0, "raman_active": true, "kinetic_energy": "S 69%, Zn 31%", "motion": "stretches Zn–S"}, {"frequency_cm-1": 278, "symmetry": "E2", "relative_intensity": null, "raman_active": true, "kinetic_energy": "S 71%, Zn 29%", "motion": "stretches Zn–S"}, {"frequency_cm-1": 280, "symmetry": "E2", "relative_intensity": null, "raman_active": true, "kinetic_energy": "S 71%, Zn 29%", "motion": "stretches Zn–S"}, {"frequency_cm-1": 281, "symmetry": "E1 (⊥ c)", "relative_intensity": 0, "raman_active": true, "kinetic_energy": "S 73%, Zn 27%", "motion": "stretches Zn–S"}, {"frequency_cm-1": 283, "symmetry": "E1 (⊥ c)", "relative_intensity": 0, "raman_active": true, "kinetic_energy": "S 73%, Zn 27%", "motion": "stretches Zn–S"}, {"frequency_cm-1": 284, "symmetry": "E2", "relative_intensity": null, "raman_active": true, "kinetic_energy": "S 74%, Zn 26%", "motion": "stretches Zn–S"}, {"frequency_cm-1": 286, "symmetry": "E2", "relative_intensity": null, "raman_active": true, "kinetic_energy": "S 75%, Zn 25%", "motion": "stretches Zn–S"}, {"frequency_cm-1": 286, "symmetry": "E1 (⊥ c)", "relative_intensity": 0, "raman_active": true, "kinetic_energy": "S 75%, Zn 25%", "motion": "stretches Zn–S"}, {"frequency_cm-1": 288, "symmetry": "E1 (⊥ c)", "relative_intensity": 0, "raman_active": true, "kinetic_energy": "S 75%, Zn 25%", "motion": "stretches Zn–S"}, {"frequency_cm-1": 288, "symmetry": "E2", "relative_intensity": null, "raman_active": true, "kinetic_energy": "S 76%, Zn 24%", "motion": "stretches Zn–S"}, {"frequency_cm-1": 338, "symmetry": "A1 (∥ c)", "relative_intensity": 0, "raman_active": true, "kinetic_energy": "S 95%", "motion": "stretches Zn–S"}, {"frequency_cm-1": 338, "symmetry": "B1", "relative_intensity": null, "raman_active": false, "kinetic_energy": "S 96%", "motion": "stretches Zn–S"}, {"frequency_cm-1": 338, "symmetry": "B1", "relative_intensity": null, "raman_active": false, "kinetic_energy": "S 89%", "motion": "stretches Zn–S"}, {"frequency_cm-1": 338, "symmetry": "A1 (∥ c)", "relative_intensity": 0, "raman_active": true, "kinetic_energy": "S 94%", "motion": "stretches Zn–S"}, {"frequency_cm-1": 338, "symmetry": "B1", "relative_intensity": null, "raman_active": false, "kinetic_energy": "S 90%", "motion": "stretches Zn–S"}, {"frequency_cm-1": 339, "symmetry": "A1 (∥ c)", "relative_intensity": 0, "raman_active": true, "kinetic_energy": "S 83%, Zn 17%", "motion": "stretches Zn–S"}, {"frequency_cm-1": 339, "symmetry": "A1 (∥ c)", "relative_intensity": 0, "raman_active": true, "kinetic_energy": "S 83%, Zn 17%", "motion": "stretches Zn–S"}, {"frequency_cm-1": 340, "symmetry": "B1", "relative_intensity": null, "raman_active": false, "kinetic_energy": "S 76%, Zn 24%", "motion": "stretches Zn–S"}, {"frequency_cm-1": 340, "symmetry": "B1", "relative_intensity": null, "raman_active": false, "kinetic_energy": "S 77%, Zn 23%", "motion": "stretches Zn–S"}, {"frequency_cm-1": 341, "symmetry": "A1 (∥ c)", "relative_intensity": 0, "raman_active": true, "kinetic_energy": "S 71%, Zn 29%", "motion": "stretches Zn–S"}, {"frequency_cm-1": 341, "symmetry": "A1 (∥ c)", "relative_intensity": 0, "raman_active": true, "kinetic_energy": "S 72%, Zn 28%", "motion": "stretches Zn–S"}, {"frequency_cm-1": 342, "symmetry": "B1", "relative_intensity": null, "raman_active": false, "kinetic_energy": "S 68%, Zn 32%", "motion": "stretches Zn–S"}, {"frequency_cm-1": 342, "symmetry": "B1", "relative_intensity": null, "raman_active": false, "kinetic_energy": "S 69%, Zn 31%", "motion": "stretches Zn–S"}]}, "measured": ["Measured on ZnS (zincblende, F-43m): zone-centre LO phonon 352 cm⁻¹ (298 K).", "Measured on ZnS (zincblende, F-43m): zone-centre LO phonon 43.2 meV (single crystal, 300 K, inelastic neutron scattering).", "Measured on ZnS (cubic, F-43m): zone-centre LO phonon 349 cm⁻¹."], "structure": {"cell": {"a": 3.81, "c": 43.577}, "sites": [["Zn", "2a", 0, 0, 0], ["Zn", "2a", 0, 0, 0.2142], ["Zn", "2b", "1/3", "2/3", 0.0714], ["Zn", "2b", "1/3", "2/3", 0.2856], ["Zn", "2b", "1/3", "2/3", 0.4286], ["Zn", "2b", "1/3", "2/3", 0.6428], ["Zn", "2b", "1/3", "2/3", 0.8571], ["S", "2a", 0, 0, 0.0535], ["S", "2a", 0, 0, 0.2677], ["S", "2b", "1/3", "2/3", 0.1249], ["S", "2b", "1/3", "2/3", 0.3391], ["S", "2b", "1/3", "2/3", 0.4821], ["S", "2b", "1/3", "2/3", 0.6963], ["S", "2b", "1/3", "2/3", 0.9107]], "relaxed_in": "r²SCAN", "starting_structure": "a calculated one from the Materials Project"}, "ground_state": {"method": "r²SCAN", "program": "dft", "energy_above_hull_meV_per_atom": 0, "magnetic_order": "none"}, "notes_on_the_results": {"notes": ["The Born charges, as means over directions and each element's atoms, are 1.99 for Zn and −1.99 for S."]}, "run_times": {"this_property": ["r²SCAN DFPT Γ-point phonons, permittivity and Born charges with their ground state (28 atoms, 49 k-points, further k-points of its own for the field's response): 4.1 min on 16 vCPUs (AMD EPYC)."]}}